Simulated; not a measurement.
{"formula": "RhRuF6", "space_group": "R-3", "property": "phonon spectrum", "method": {"name": "harmonic phonons by finite displacements in r²SCAN", "program": "The DFT code for the forces and phonopy 4.13 for the interpolation, with our own scripts for the force constants and sums", "known_error": "In our tests of r²SCAN on magnetic insulators, mostly with a U, the highest optical frequency at Γ, without any longitudinal shift, was typically 1% from the measured one and at worst 35% (17 crystals), and the entropy, which lacks the spins' part, up to 22% too low (4)."}, "notes": ["The force constants are from frozen waves at 8 distinct wavevectors, on a superlattice that is at least 9 Å across.", "Its magnetic state has less symmetry than its space group, as has any distortion that comes with it, which can split modes, and where it makes two kinds of one named point, the softer is listed.", "The LO–TO splitting is from Born charges and ε∞ found by perturbation theory with PBEsol+U, on the crystal as relaxed in PBEsol+U, with a U of 3.5 eV on Ru, so the longitudinal modes and the highest frequency are less sure than the rest.", "The optical frequencies at Γ are without the shift of the longitudinal modes.", "On a superlattice under 10 Å across the displacements may be off by 5% or more, since it has few of the long waves on which they rest.", "The sums over the modes are given whether or not the crystal survives to each temperature, and leave out anharmonicity, thermal expansion and the spins' part.", "An instability between the calculated wavevectors could be missed, as could a weak one to a uniform strain.", "The Debye temperature is that of a Debye spectrum with the same mean frequency, and can lie far from the usual one, which rests on the sound waves.", "The dispersion's lines are in the reciprocal axes of the conventional cell, and run from Γ up to the wave that doubles the primitive cell. A point with * is interpolated, which is least sure for the lowest branches, and can make a real mode imaginary. At ζ = 0 the longitudinal modes have their shift for that direction. On a superlattice under 10 Å across, a low mode with * can be off by half or more, as one was in our test of HfVGe. The moments make some equivalent directions unlike. Each line is only one of those, and its indices don't say which.", "Wavevectors q are in the reciprocal axes of the conventional cell.", "The remaining notes are on the crystal's structure and ground state.", "r²SCAN can choose the wrong magnetic order, or give one to a crystal that really has none."], "caution": "The crystal's structure or ground state is in some doubt; see the notes after the results.", "structure": {"cell": {"a": 4.935, "c": 13.653}, "sites": [["Rh", "3a", 0, 0, 0], ["Ru", "3b", 0, 0, 0.5], ["F", "18f", 0.0048, 0.3414, 0.2508]], "relaxed_in": "r²SCAN", "starting_structure": "a calculated one from the Open Quantum Materials Database"}, "values": {"has_imaginary_modes": false, "highest_frequency_cm-1": 607, "optical_frequencies_at_gamma_cm-1": [163, 163, 209, 209, 239, 245, 253, 254, 262, 317, 339, 339, 440, 451, 451, 506, 507, 520, 540, 547, 547], "highest_longitudinal_frequency_at_gamma_cm-1": 607, "frequencies_at_zone_boundary_cm-1": {"q = (0, 1/2, 1)": [91, 98, 119, 133, 142, 182, 188, 212, 217, 242, 270, 296, 306, 314, 348, 436, 470, 489, 493, 504, 538, 539, 541, 547], "q = (1/2, 0, 1/2)": [121, 127, 133, 135, 153, 156, 181, 187, 220, 225, 249, 262, 364, 382, 394, 398, 420, 422, 508, 516, 529, 536, 538, 570], "q = (0, 0, 3/2)": [122, 122, 129, 129, 164, 168, 207, 207, 216, 216, 230, 243, 384, 394, 394, 395, 406, 406, 518, 518, 532, 537, 537, 571]}, "dispersion_cm-1": {"(ζ, 0, 0)": {"ζ = 0": [0, 0, 0, 163, 163, 209, 210, 239, 245, 253, 254, 262, 317, 339, 339, 440, 451, 452, 506, 507, 520, 540, 547, 607], "ζ = 3/8*": [79, 80, 125, 152, 156, 188, 195, 197, 208, 242, 255, 261, 330, 366, 395, 407, 421, 451, 508, 514, 529, 535, 540, 576], "ζ = 3/4*": [67, 118, 142, 145, 160, 173, 186, 208, 212, 224, 251, 266, 327, 376, 389, 407, 418, 460, 502, 517, 530, 533, 547, 568], "ζ = 9/8*": [80, 84, 129, 148, 158, 190, 204, 213, 216, 225, 239, 262, 346, 355, 390, 407, 429, 444, 511, 515, 528, 539, 543, 576], "ζ = 3/2": [91, 98, 119, 133, 142, 182, 188, 212, 217, 242, 270, 296, 306, 314, 348, 436, 470, 489, 493, 504, 538, 539, 541, 547]}, "(ζ, ζ, 0)": {"ζ = 0": [0, 0, 0, 163, 163, 209, 210, 239, 245, 253, 254, 262, 317, 339, 339, 440, 451, 452, 506, 507, 520, 540, 547, 607], "ζ = 1/6*": [32, 89, 92, 150, 166, 198, 206, 210, 214, 245, 251, 260, 319, 367, 383, 415, 424, 454, 506, 513, 526, 537, 542, 587], "ζ = 1/4*": [58, 122, 131, 146, 159, 169, 190, 194, 208, 247, 255, 264, 316, 383, 395, 397, 421, 458, 504, 513, 529, 536, 542, 570], "ζ = 1/3*": [85, 121, 131, 140, 156, 162, 189, 196, 204, 249, 257, 274, 317, 356, 367, 414, 453, 466, 500, 508, 530, 540, 541, 558], "ζ = 1/2": [91, 98, 119, 133, 142, 182, 188, 212, 217, 242, 270, 296, 306, 314, 348, 436, 470, 489, 493, 504, 538, 539, 541, 547]}, "(0, 0, ζ)": {"ζ = 0": [0, 0, 0, 163, 163, 209, 209, 240, 245, 253, 254, 262, 317, 339, 339, 440, 451, 451, 506, 507, 520, 547, 547, 606], "ζ = 3/8*": [32, 32, 42, 162, 163, 208, 209, 236, 240, 247, 247, 260, 325, 345, 345, 436, 447, 448, 507, 508, 521, 546, 546, 602], "ζ = 3/4*": [64, 64, 84, 159, 159, 208, 208, 225, 231, 233, 233, 254, 344, 359, 360, 426, 437, 437, 511, 511, 523, 543, 543, 591], "ζ = 9/8*": [96, 96, 126, 148, 148, 200, 207, 207, 221, 221, 229, 247, 366, 378, 378, 410, 421, 421, 516, 516, 528, 539, 539, 578], "ζ = 3/2": [122, 122, 129, 129, 164, 168, 207, 207, 216, 216, 230, 243, 384, 394, 394, 395, 406, 406, 518, 518, 532, 537, 537, 571]}}, "density_of_states": {"bin_width_cm-1": 40, "percent_of_modes": [0, 2, 6, 10, 11, 10, 9, 2, 6, 5, 6, 6, 8, 14, 3, 0]}, "mean_frequency_cm-1": 321, "mean_frequency_by_element_cm-1": {"Rh": 249, "Ru": 255, "F": 345}, "debye_temperature_of_the_mean_frequency_K": 616, "widest_gap_cm-1": 10, "branch_groups": [{"branches": 12, "range_cm-1": [0, 296], "kinetic_energy_percent": {"F": 64, "Rh": 18, "Ru": 18}}, {"branches": 12, "range_cm-1": [306, 607], "kinetic_energy_percent": {"F": 86}}], "zero_point_energy_meV_per_atom": 59.8, "vibrational_free_energy_meV_per_atom": {"50 K": 60, "100 K": 58, "200 K": 49, "298 K": 31, "600 K": -59, "1000 K": -236}, "vibrational_entropy_J_per_K_mol_atoms": {"50 K": 1.2, "100 K": 4.9, "200 K": 13.3, "298 K": 20.6, "600 K": 36.0, "1000 K": 48.3}, "isochoric_heat_capacity_J_per_K_mol_atoms": {"50 K": 2.8, "100 K": 8.3, "200 K": 16.2, "298 K": 20.0, "600 K": 23.5, "1000 K": 24.4}, "isochoric_specific_heat_at_298_K_J_per_g_K": 0.503, "mean_on_site_force_constant_N_per_m": {"Rh": 517, "Ru": 533, "F": 159}, "rms_displacement_along_one_axis_at_298_K_Å": {"Rh": 0.074, "Ru": 0.073, "F": 0.102}, "rms_displacement_along_one_axis_at_0_K_Å": {"Rh": 0.032, "Ru": 0.032, "F": 0.059}, "rms_displacement_by_axis_at_298_K_Å": {"Rh": {"c": 0.07, "perpendicular to c": 0.075}, "Ru": {"c": 0.071, "perpendicular to c": 0.074}, "F": {"c": 0.107, "perpendicular to c": 0.099}}}, "ground_state": {"method": "r²SCAN", "program": "dft", "energy_above_hull_meV_per_atom": 0, "magnetic_order": "antiferromagnetic", "kind_of_order_is_decided_in_this_method": false}, "notes_on_the_results": {"notes": ["The zone's boundary is listed only where a wave doubles the cell. The softest mode there has 36% of its kinetic energy on Rh, 35% on Ru and 28% on F.", "The forces are those of its calculated antiferromagnetic order at 0 K.", "The remaining notes are on the crystal's structure and ground state.", "The magnetic order is undecided, since the lowest states are too close to rank with confidence.", "Without a U, the gap in r²SCAN of a compound with moments on an open d shell can be several times too narrow.", "The ground state leaves out spin–orbit coupling, which is strong on Ru, and can change or remove the moments, and with them the order and any gap."]}, "run_times": {"this_property": ["r²SCAN single point, 124 runs (spin-polarised): from 28 s (16 atoms, 384 k-points) to 2.5 min (32 atoms, 192 k-points) on 16 vCPUs (AMD EPYC), summing to 2.4 h.", "PBEsol+U single point, 4 runs (16 atoms, spin-polarised): from 6 s (32 k-points, light settings) to 11 s (60 k-points) on 4 vCPUs (AMD EPYC), summing to 34 s.", "PBEsol+U single point (16 atoms, 200 k-points, spin-polarised): 13 s on 16 vCPUs (AMD EPYC).", "PBEsol+U search for the lowest filling of the orbitals, 2 runs (16 atoms, 18 k-points, spin-polarised, light settings): 4 to 34 s each on 4 vCPUs (AMD EPYC).", "PBEsol+U relaxation (16 atoms, 60 k-points, spin-polarised, 5 steps): 12 s on 16 vCPUs (AMD EPYC).", "PBEsol+U single point with band energies, 3 runs (16 atoms, 200 k-points, spin-polarised): from 18 s (bands at 36 k-points) to 30 s (bands at 197 k-points) on 16 vCPUs (AMD EPYC), summing to 71 s.", "PBEsol+U DFPT permittivity and Born charges with their ground state (16 atoms, 120 k-points, further k-points of its own for the field's response, spin-polarised): 68 s on 16 vCPUs (AMD EPYC).", "phonopy, phonon spectrum and thermal properties from given force constants (8 atoms): 4 s on 4 vCPUs (Intel Xeon).", "phonopy, phonon density of states from given force constants (8 atoms): 3 s on 4 vCPUs (Intel Xeon).", "phonopy, phonon dispersion from given force constants (8 atoms): 2 s on 4 vCPUs (Intel Xeon).", "Together these used 39 vCPU-hours."]}}